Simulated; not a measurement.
{"formula": "Ti3NbZn2", "space_group": "Cmmm", "property": "relaxed structure and formation energy", "method": {"name": "r²SCAN", "program": "our DFT code", "known_error": "On alloys and other crystals with few anions or none in our tests, it missed measured formation enthalpies by 0.05 eV per atom and volumes by 1.5% on average. Its competing phases and elements may have used any of our builds. Put on one zero, their energies agreed within 0.13 meV per atom in nine of ten, but about one magnetic run in fifty ended in another state."}, "notes": ["A learned potential took the relaxation's first steps, and DFT finished it. No distortion of lower symmetry was looked for, except any that an order of spins or orbitals brings, so the crystal may be unstable against one.", "The hull is built from a list of measured and predicted phases of these elements, in the same method. Most of those were relaxed by a learned potential and then loosely by DFT, which in a few left the potential's cell as it was.", "In our tests the cohesive energies of 22 transition metals missed by 0.4 eV per atom on average, and a compound carries its elements' errors in proportion.", "The states at the Fermi level are averaged over about 0.1 eV.", "A label such as Ti1 counts that element's sites, in the structure's order.", "The formation energy is relative to ω-Ti (lower in r²SCAN than its usual form), bcc Nb and hcp Zn.", "Our list of phases has no other structure of this formula, so none was compared."], "caution": "Some of these results are doubtful; see the notes after them.", "values": {"formation_energy_eV_per_atom": -0.131, "energy_above_hull_meV_per_atom": 47, "cohesive_energy_eV_per_atom": 4.04, "band_gap_eV": 0.0, "states_at_fermi_level_per_eV_per_atom": 0.95, "unenhanced_sommerfeld_coefficient_mJ_per_K2_per_mol_of_atoms": 2.23, "density_g_per_cm3": 6.34, "volume_Å3_per_atom": 16.03, "magnetic_order": "ferrimagnetic", "kind_of_order_is_decided_in_this_method": false, "net_moment_μB_per_formula_unit": 0.07, "dimensions_of_bonding": 3, "is_polar": false, "nearest_neighbours_Å": {"Ti–Nb": 2.7, "Ti–Zn": 2.75}, "neighbours": {"Ti1": "2 Nb at 2.70 Å, 6 Zn (4 at 2.75 and 2 at 2.76 Å) and 6 Ti (1 at 3.14, 1 at 3.17 and 4 at 3.19 Å)", "Ti2": "3 Nb (2 at 2.74 and 1 at 2.79 Å), 5 Zn (2 at 2.75, 2 at 2.76 and 1 at 2.77 Å) and 6 Ti (1 at 3.12, 2 at 3.18 and 3 at 3.19 Å)", "Nb": "8 Ti (2 at 2.70, 4 at 2.74 and 2 at 2.79 Å), 4 Zn (2 at 3.14 and 2 at 3.16 Å) and 2 Nb at 3.28 Å", "Zn1": "8 Ti at 2.75 Å, 4 Nb at 3.14 Å and 2 Zn at 3.16 Å", "Zn2": "8 Ti (4 at 2.75 and 4 at 2.77 Å) and 6 Zn (2 at 3.16 and 4 at 3.19 Å)", "Zn3": "8 Ti (2 at 2.75 and 6 at 2.76 Å), 2 Nb at 3.16 Å and 4 Zn (2 at 3.18 and 2 at 3.19 Å)"}, "lowest_mixture_of_other_formulas": [{"formula": "Ti2Zn", "space_group": "I4/mmm", "share_of_atoms": 0.5, "formation_energy_eV_per_atom": -0.18, "structure_is_from": "the Materials Project"}, {"formula": "TiZn", "space_group": "P4/mmm", "share_of_atoms": 0.333, "formation_energy_eV_per_atom": -0.263, "structure_is_by_analogy": true}, {"formula": "Nb", "share_of_atoms": 0.167}], "energy_above_that_mixture_meV_per_atom": 47}, "structure": {"cell": {"a": 4.502, "b": 13.545, "c": 6.311}, "sites": [["Ti", "4k", 0, 0, 0.2509], ["Ti", "8n", 0, 0.3328, 0.2476], ["Nb", "4i", 0, 0.1618, 0], ["Zn", "2b", 0.5, 0, 0], ["Zn", "2c", 0.5, 0, 0.5], ["Zn", "4j", 0, 0.1672, 0.5]], "relaxed_in": "r²SCAN", "before_relaxation": {"source": "a calculated one from the Alexandria database", "space_group": "Cmmm", "cell": {"a": 4.555, "b": 13.69, "c": 6.278}, "sites": [["Ti", "4k", 0, 0, 0.2493], ["Ti", "8n", 0, 0.3326, 0.2468], ["Nb", "4i", 0, 0.1628, 0], ["Zn", "2b", 0.5, 0, 0], ["Zn", "2c", 0.5, 0, 0.5], ["Zn", "4j", 0, 0.1669, 0.5]]}}, "repeats": [{"of": "relaxation and ground state", "report": ["VASP relaxed Ti₃NbZn₂ again in r²SCAN, from our DFT code's structure but with its own starting spins, with VASP's own PAW files and energies of the elements. Our DFT code's values are in brackets.", "It has space group Cmmm, with a = 4.505 Å (4.502 Å), b = 13.549 Å (13.545 Å), c = 6.312 Å (6.311 Å), and no atom shifted by more than 0.003 Å within the cell.", "Formation energy: −0.133 eV per atom (−0.131).", "Volume: 16.05 Å³ per atom (16.03).", "Gap: 0.00 eV (0.00).", "Net moment: 0.06 μB per formula unit (0.07).", "Largest site moment: 0.19 μB (0.17).", "Magnetism: undecided, since the lowest states are too close to rank with confidence. The results here are for one of them, which is ferrimagnetic, with a net moment of 0.06 μB per formula unit (μ₀M = 0.007 T). Spins are parallel out to 3.17 Å, and opposed in all of the Ti1–Ti2 pairs at 3.19 Å and in none of the Ti2–Ti2 pairs at 4.46 Å. The moments within atomic spheres, whose radii are about 0.4 of each atom's shortest bond and so grow with it, are Ti1 0.19, Ti2 −0.11, Nb 0.07 μB. DFT often gives a metal weak moments that the real one lacks, so these may not be real.", "No state is clearly lower than this one, of those found from 13 collinear starts. On the structure relaxed from parallel spins, rougher runs with fewer k-points give the states these energies in meV per Ti, by the share of Ti1–Ti1 pairs that are opposed: parallel, 0; none at 3.14 Å and all at 3.17 Å, +0.2; all at 3.14 Å and all at 3.17 Å, +0.5; no moments, +0.7. One rougher run, whose opposed spins are slight within the atomic spheres, ended 0.5 meV per Ti above parallel spins, and isn't counted among the other states."], "run_times": {"this_calculation": ["The learned potential PET-OMat, finite-difference Hessian to precondition DFT's relaxation (12 atoms): 11 s on 4 vCPUs (AMD EPYC)."]}}], "notes_on_the_results": {"notes": ["The magnetic order is undecided, since the lowest states are too close to rank with confidence. DFT often gives a metal weak moments that the real one lacks, so this one's may not be real."]}, "run_times": {"relaxation_and_ground_state": ["The learned potential PET-MAD, first guess at the structure, which DFT may not use (12 atoms): 12 s on 4 vCPUs (AMD EPYC).", "Our DFT code, r²SCAN single point, 8 runs (12 atoms): from 15 s (162 k-points, light settings) to 51 s (162 k-points, spin-polarised, light settings) on 4 vCPUs (Intel Xeon), summing to 5.0 min.", "Our DFT code, r²SCAN single point, 8 runs: from 7 s (12 atoms, 480 k-points) to 36 s (24 atoms, 96 k-points, spin-polarised, light settings) on 16 vCPUs, summing to 2.7 min.", "Our DFT code, r²SCAN relaxation (12 atoms, 192 k-points, spin-polarised, 5 steps): 27 s on 16 vCPUs (AMD EPYC).", "Our DFT code, r²SCAN single point with band energies (12 atoms, 480 k-points, bands at 214 k-points, spin-polarised): 43 s on 16 vCPUs (AMD EPYC).", "Together these used 82 vCPU-minutes."]}}